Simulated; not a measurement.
{"series": "Ions by the loss of F from InF₃₋ₙ(OH)ₙ, in the gas", "what_changes": "the number of F ligands that OH replaces, n", "about": "These values are gathered from the members' own records, and the series may have further members that aren't given here. A pair of members is compared in the methods that have both. The methods disagree on it if two put it in opposite orders, each by more than any stated margin, and it's otherwise too close to tell if one is within that margin. Signs are counted likewise. A percentage is null where the mean size is within the margin. Agreement between methods doesn't show that they're right.", "quantities": [{"quantity": "the threshold at 0 K of dissociative attachment, with the electron on what is lost, in eV", "methods_and_checks": ["A threshold is the least energy that an electron has to bring for the parts at rest, with no barrier or resonance calculated, and a negative one means that the step gives out energy. Single points in PySCF, in a triple-zeta basis with diffuse functions (quadruple zeta for CCSD(T)), on ωB97X-D3(BJ) structures, with a shared spin–orbit shift and, unless the value is vertical, zero-point energy. A member may never have been made. Each ion has the lowest form that any start reached. Other isomers weren't searched for, and may lie lower. Thresholds of attachment aren't checked against measurements."], "members": [{"member": "e⁻ + InF3 → InF2 + F⁻", "ωB97M-V": 1.02, "PBE0-D3(BJ)": 0.96, "r²SCAN-D4": 0.99, "B2GP-PLYP-D3(BJ)": 0.95, "CCSD(T)": 1.09}, {"member": "e⁻ + InF2(OH) → InF(OH) + F⁻", "ωB97M-V": 1.13, "PBE0-D3(BJ)": 1.06, "r²SCAN-D4": 1.08, "B2GP-PLYP-D3(BJ)": 1.05, "CCSD(T)": 1.19}, {"member": "e⁻ + InF(OH)2 → In(OH)2 + F⁻", "ωB97M-V": 1.26, "PBE0-D3(BJ)": 1.19, "r²SCAN-D4": 1.2, "B2GP-PLYP-D3(BJ)": 1.18, "CCSD(T)": 1.32}], "agreement": {"margin": 0.05, "all methods": {"on_each_member's_sign": {"agree": 3, "disagree": 0}, "on_each_pair's_order": {"agree": 3, "disagree": 0}}, "PBE0-D3(BJ) against ωB97M-V": {"on_each_member's_sign": {"agree": 3, "disagree": 0}, "on_each_pair's_order": {"agree": 3, "disagree": 0}, "mean_difference": -0.0667, "mean_absolute_difference_as_percent_of_the_mean_size": 5.9, "mean_absolute_difference_in_changes_between_members_as_percent_of_their_mean_size": 4.2}, "r²SCAN-D4 against ωB97M-V": {"on_each_member's_sign": {"agree": 3, "disagree": 0}, "on_each_pair's_order": {"agree": 3, "disagree": 0}, "mean_difference": -0.0467, "mean_absolute_difference_as_percent_of_the_mean_size": 4.1, "mean_absolute_difference_in_changes_between_members_as_percent_of_their_mean_size": 12.5}, "B2GP-PLYP-D3(BJ) against ωB97M-V": {"on_each_member's_sign": {"agree": 3, "disagree": 0}, "on_each_pair's_order": {"agree": 3, "disagree": 0}, "mean_difference": -0.0767, "mean_absolute_difference_as_percent_of_the_mean_size": 6.7, "mean_absolute_difference_in_changes_between_members_as_percent_of_their_mean_size": 4.2}, "CCSD(T) against ωB97M-V": {"on_each_member's_sign": {"agree": 3, "disagree": 0}, "on_each_pair's_order": {"agree": 3, "disagree": 0}, "mean_difference": 0.0633, "mean_absolute_difference_as_percent_of_the_mean_size": 5.6, "mean_absolute_difference_in_changes_between_members_as_percent_of_their_mean_size": 4.2}}}, {"quantity": "the threshold at 0 K of dissociative ionisation, in eV", "methods_and_checks": ["A threshold is the least energy that an electron has to bring for the parts at rest, with no barrier or resonance calculated, and a negative one means that the step gives out energy. Single points in PySCF, in a triple-zeta basis with diffuse functions (quadruple zeta for CCSD(T)), on ωB97X-D3(BJ) structures, with a shared spin–orbit shift and, unless the value is vertical, zero-point energy. A member may never have been made. Each ion has the lowest form that any start reached. Other isomers weren't searched for, and may lie lower. The check that follows covers only the members that are marked as within it. On 16 measured thresholds of dissociative ionisation (of halomethanes, three hydrides and three carbonyls), ωB97M-V is off by a mean of 0.25 eV (2.1%), which passes the limit of 3% that was set beforehand, as do its trends."], "members": [{"member": "e⁻ + InF3 → InF2⁺ + F + 2 e⁻", "ωB97M-V": 13.34, "PBE0-D3(BJ)": 13.22, "r²SCAN-D4": 13.37, "B2GP-PLYP-D3(BJ)": 13.35, "CCSD(T)": 13.44}, {"member": "e⁻ + InF2(OH) → InF(OH)⁺ + F + 2 e⁻", "ωB97M-V": 12.78, "PBE0-D3(BJ)": 12.63, "r²SCAN-D4": 12.79, "B2GP-PLYP-D3(BJ)": 12.76, "CCSD(T)": 12.86}, {"member": "e⁻ + InF(OH)2 → In(OH)2⁺ + F + 2 e⁻", "ωB97M-V": 12.29, "PBE0-D3(BJ)": 12.13, "r²SCAN-D4": 12.29, "B2GP-PLYP-D3(BJ)": 12.25, "CCSD(T)": 12.36}], "agreement": {"margin": 0.05, "all methods": {"on_each_member's_sign": {"agree": 3, "disagree": 0}, "on_each_pair's_order": {"agree": 3, "disagree": 0}}, "PBE0-D3(BJ) against ωB97M-V": {"on_each_member's_sign": {"agree": 3, "disagree": 0}, "on_each_pair's_order": {"agree": 3, "disagree": 0}, "mean_difference": -0.143, "mean_absolute_difference_as_percent_of_the_mean_size": 1.1, "mean_absolute_difference_in_changes_between_members_as_percent_of_their_mean_size": 3.8}, "r²SCAN-D4 against ωB97M-V": {"on_each_member's_sign": {"agree": 3, "disagree": 0}, "on_each_pair's_order": {"agree": 3, "disagree": 0}, "mean_difference": 0.0133, "mean_absolute_difference_as_percent_of_the_mean_size": 0.1, "mean_absolute_difference_in_changes_between_members_as_percent_of_their_mean_size": 2.9}, "B2GP-PLYP-D3(BJ) against ωB97M-V": {"on_each_member's_sign": {"agree": 3, "disagree": 0}, "on_each_pair's_order": {"agree": 3, "disagree": 0}, "mean_difference": -0.0167, "mean_absolute_difference_as_percent_of_the_mean_size": 0.2, "mean_absolute_difference_in_changes_between_members_as_percent_of_their_mean_size": 4.8}, "CCSD(T) against ωB97M-V": {"on_each_member's_sign": {"agree": 3, "disagree": 0}, "on_each_pair's_order": {"agree": 3, "disagree": 0}, "mean_difference": 0.0833, "mean_absolute_difference_as_percent_of_the_mean_size": 0.7, "mean_absolute_difference_in_changes_between_members_as_percent_of_their_mean_size": 2.9}}}, {"quantity": "the threshold at 0 K of dissociative attachment, with the electron on what remains, in eV", "methods_and_checks": ["A threshold is the least energy that an electron has to bring for the parts at rest, with no barrier or resonance calculated, and a negative one means that the step gives out energy. Single points in PySCF, in a triple-zeta basis with diffuse functions (quadruple zeta for CCSD(T)), on ωB97X-D3(BJ) structures, with a shared spin–orbit shift and, unless the value is vertical, zero-point energy. A member may never have been made. Each ion has the lowest form that any start reached. Other isomers weren't searched for, and may lie lower. Thresholds of attachment aren't checked against measurements."], "members": [{"member": "e⁻ + InF3 → InF2⁻ + F", "ωB97M-V": 1.19, "PBE0-D3(BJ)": 1.11, "r²SCAN-D4": 1.24, "B2GP-PLYP-D3(BJ)": 1.09, "CCSD(T)": 1.21}, {"member": "e⁻ + InF2(OH) → InF(OH)⁻ + F", "ωB97M-V": 1.66, "PBE0-D3(BJ)": 1.6, "r²SCAN-D4": 1.7, "B2GP-PLYP-D3(BJ)": 1.58, "CCSD(T)": 1.68}, {"member": "e⁻ + InF(OH)2 → In(OH)2⁻ + F", "ωB97M-V": 2.2, "PBE0-D3(BJ)": 2.14, "r²SCAN-D4": 2.22, "B2GP-PLYP-D3(BJ)": 2.12, "CCSD(T)": 2.19}], "agreement": {"margin": 0.05, "all methods": {"on_each_member's_sign": {"agree": 3, "disagree": 0}, "on_each_pair's_order": {"agree": 3, "disagree": 0}}, "PBE0-D3(BJ) against ωB97M-V": {"on_each_member's_sign": {"agree": 3, "disagree": 0}, "on_each_pair's_order": {"agree": 3, "disagree": 0}, "mean_difference": -0.0667, "mean_absolute_difference_as_percent_of_the_mean_size": 4.0, "mean_absolute_difference_in_changes_between_members_as_percent_of_their_mean_size": 2.0}, "r²SCAN-D4 against ωB97M-V": {"on_each_member's_sign": {"agree": 3, "disagree": 0}, "on_each_pair's_order": {"agree": 3, "disagree": 0}, "mean_difference": 0.0367, "mean_absolute_difference_as_percent_of_the_mean_size": 2.2, "mean_absolute_difference_in_changes_between_members_as_percent_of_their_mean_size": 3.0}, "B2GP-PLYP-D3(BJ) against ωB97M-V": {"on_each_member's_sign": {"agree": 3, "disagree": 0}, "on_each_pair's_order": {"agree": 3, "disagree": 0}, "mean_difference": -0.0867, "mean_absolute_difference_as_percent_of_the_mean_size": 5.1, "mean_absolute_difference_in_changes_between_members_as_percent_of_their_mean_size": 2.0}, "CCSD(T) against ωB97M-V": {"on_each_member's_sign": {"agree": 3, "disagree": 0}, "on_each_pair's_order": {"agree": 3, "disagree": 0}, "mean_difference": 0.01, "mean_absolute_difference_as_percent_of_the_mean_size": 1.0, "mean_absolute_difference_in_changes_between_members_as_percent_of_their_mean_size": 3.0}}}]}